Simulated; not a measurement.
{"formula": "Cs2Ag2CdCl6", "space_group": "R-3m", "property": "electric field gradients and quadrupole couplings", "method": {"name": "r²SCAN+rVV10", "program": "dft", "known_error": "In our tests on 74 crystals, 83 quadrupole couplings of various elements lay typically 10% from the measured ones, and within 25% four times in five, though small ones can be far off."}, "notes": ["The gradients are for atoms at rest. Vzz is the tensor's principal value of largest size. A coupling is the size of eQVzz/h, for the isotope's tabulated quadrupole moment Q (Stone, IAEA, INDC(NDS)-0833, 2021).", "The remaining notes are on the crystal's structure and ground state.", "r²SCAN+rVV10 puts Cu's and Ag's filled d levels too high, so such a compound's gap is typically 1 to 2 eV too narrow, and can close."], "structure": {"cell": {"a": 7.761, "c": 19.059}, "sites": [["Cs", "6c", 0, 0, 0.2367], ["Ag", "6c", 0, 0, 0.4255], ["Cd", "3a", 0, 0, 0], ["Cl", "18h", 0.1511, 0.8489, 0.0859]], "relaxed_in": "r²SCAN+rVV10", "starting_structure": "a calculated one from the Alexandria database"}, "values": {"sites": {"Cs": {"Vzz_1e21_V_per_m2": 1.12, "asymmetry": 0.0, "isotope": "133Cs", "quadrupole_coupling_size_MHz": 0.093, "highest_NQR_line_MHz": 0.02}, "Ag": {"Vzz_1e21_V_per_m2": 19.1, "asymmetry": 0.0}, "Cd": {"Vzz_1e21_V_per_m2": -1.4, "asymmetry": 0.0}, "Cl": {"Vzz_1e21_V_per_m2": 11.0, "asymmetry": 0.32, "Vzz_axis": "at 16° to its shortest bond (to Ag)", "isotope": "35Cl", "quadrupole_coupling_size_MHz": 21.7, "highest_NQR_line_MHz": 11.0}}}, "ground_state": {"method": "r²SCAN+rVV10", "program": "dft", "energy_above_hull_meV_per_atom": 64, "magnetic_order": "none"}, "notes_on_the_results": {"notes": ["By Löwdin's projections, Cl's p orbital along the axis of Vzz holds 1.78 electrons, and the two across it 1.90 each on average. These counts move charge from anions to cations, so they compare only between sites with like neighbours, and to about 0.03 electron. In our tests an imbalance of under 0.2 electron followed the gradient poorly."]}, "run_times": {"this_property": ["r²SCAN+rVV10 single point with electric field gradients (11 atoms, 5×5×5 k-mesh): 23 s on 4 vCPUs (Intel Xeon).", "r²SCAN+rVV10 single point (11 atoms, 5×5×5 k-mesh): 35 s on 4 vCPUs (Intel Xeon).", "Together these used 3.9 vCPU-minutes."]}}